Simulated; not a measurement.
{"formula": "LiPd2Ge", "space_group": "Fm-3m", "property": "relaxed structure and ground state", "method": {"name": "revPBE", "program": "dft", "in_general": "The crystal is relaxed with density functional theory in a plane-wave PAW code, using revPBE, a GGA functional, with spin. DFT starts from a learned potential's guess (PET-MAD or PET-OMat) where that lies near the starting structure, and from the starting structure too where the guess goes far. A few collinear magnetic orders are tried wherever a moment survives, and the relaxation keeps the starting symmetry unless such an order lowers it. All this is at 0 K, for perfectly ordered crystals, without zero-point energy, spin–orbit coupling, a Hubbard U or long-range dispersion forces."}, "values": {"volume_Å3_per_atom": 14.35, "density_g_per_cm3": 8.46, "formation_energy_eV_per_atom": -0.58, "band_gap_eV": 0.0, "magnetic_order": "none"}, "structure": {"cell": {"a": 6.124}, "sites": [["Li", "4a", 0, 0, 0], ["Pd", "8c", 0.25, 0.25, 0.25], ["Ge", "4b", 0.5, 0.5, 0.5]], "relaxed_in": "revPBE", "starting_structure": "a calculated one from the Materials Project", "before_relaxation": {"space_group": "Fm-3m", "cell": {"a": 6.024}, "sites": [["Li", "4a", 0, 0, 0], ["Pd", "8c", 0.25, 0.25, 0.25], ["Ge", "4b", 0.5, 0.5, 0.5]]}}, "notes_on_the_results": {"notes": ["Relaxed LiPd₂Ge: space group Fm-3m, 4 atoms in the primitive cell, 14.35 Å³ per atom, 8.46 g/cm³", "Neighbours: Li has 8 Pd at 2.65 Å and 6 Ge at 3.06 Å. Pd has 4 Li at 2.65 Å, 4 Ge at 2.65 Å and 6 Pd at 3.06 Å. Ge has 8 Pd at 2.65 Å and 6 Li at 3.06 Å.", "Formation energy: −0.580 eV per atom, from bcc Li (space group Im-3m), fcc Pd (space group Fm-3m, ferromagnetic in revPBE, unlike the real metal) and Ge (space group Fd-3m).", "Magnetism: no moments. No lower state came from starting with parallel spins.", "Band gap (revPBE): none, so it is a metal. The density of states at the Fermi level, averaged over about 0.1 eV, is 0.46 per eV per atom."]}, "run_times": {"this_calculation": ["revPBE single point, 4 runs (4 atoms): from 3 s (6×6×6 k-mesh, spin-polarised) to 3 s (8×8×8 k-mesh, spin-polarised, light settings) on 4 vCPUs (AMD EPYC), summing to 12 s.", "revPBE relaxation, 2 runs (4 atoms, 5 steps): 4 s (9×9×9 k-mesh) and 6 s (15×15×15 k-mesh) on 4 vCPUs (AMD EPYC).", "revPBE single point with band energies (4 atoms, 9×9×9 k-mesh, bands at 132 k-points): 3 s on 4 vCPUs (AMD EPYC).", "Together these used 1.7 vCPU-minutes."]}}